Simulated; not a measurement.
{"material": "amorphous Sb₂₄Ge₁₀Se₆₆", "family": "selector and phase-change alloys", "design": {"base": "Se", "second": "Sb", "second_percent": 24, "third": "Ge", "third_percent": 10, "fourth": null, "fourth_percent": 0}, "nominal_atomic_percent": {"Ge": 10.0, "Sb": 24.0, "Se": 66.0}, "method": "One cell of this glass, which learned potentials quenched from the melt and DFT then relaxed. One cell's values scatter about the glass's. The melts were cooled under a load, which was chosen to bring six trial glasses near their measured densities. So fast a quench leaves more disorder than a real glass has, and the composition may really crystallise or unmix. VASP then calculated the cells in r²SCAN+rVV10 at one k-point, without spin. A cell counts as relaxed if no force is over 0.15 eV/Å. A learned potential proposes how the ions follow a strain or a field, and directions in which it slides are pinned. That can leave one cell's modulus a fifth too high. The moduli are Voigt's averages, an upper bound. Neighbours are counted within 0.4 Å of the sum of their covalent radii but not across four-membered rings, and their means are over the atoms. The mean bond length averages each kind of bond's median. The formation energy is from the elements' crystals and molecules, whose runs had their own cutoff and k-meshes, with no correction. The electrons' responses are plain r²SCAN's. The spectrum is of independent electrons on a finer mesh, with the empty bands raised by HSE06's shift. Tauc's line is fitted where α is 100,000 to 400,000 per cm. The index is at 1550 nm, from that spectrum alone. The index leaves out the defects' absorption, below the Tauc gap or under 0.25 eV in r²SCAN. A nearly gapless cell's index can be a fifth from the others'.", "check_against_measurements": {"summary": "Against measurements on chalcogenide films and glasses, this method's mean error, and its root-mean-square error in a change, were: density 3% low and 4% (32 cases, and 1 with no value); Young's modulus 14% low and 20% (32 cases); index 7% high and 11% (18 cases); dielectric constant κ 4% high and 24% (8 cases, and 2 with no value); Tauc gap 22% low and 29% (27 cases). Over amorphous materials of all sorts, they were 1% high and 2% for 50 bond lengths, and 1% high and 13% for 53 coordination numbers. Between like materials the Tauc gap did no better than predicting no change. There were too few cases to judge dielectric constant κ. No formation energy or thermal conductivity was compared.", "properties": {"density": {"bar": "met", "least_change_taken_as_resolved": "10%"}, "Young's modulus": {"bar": "missed, with an error in a change of 20%, against a bar of 13% and 44% for predicting no change", "least_change_taken_as_resolved": "22%"}, "refractive index": {"bar": "missed, with an error in a change of 11%, against a bar of 3.5% and 22% for predicting no change", "least_change_taken_as_resolved": "13%"}, "mean bond length": {"bar": "missed, with an error in a change of 2.7% among films, against a bar of 2% and 22% for predicting no change", "least_change_taken_as_resolved": "4%"}, "mean coordination number": {"bar": "missed, with an error in a change of 13% (15% among films), against a bar of 10% and 69% for predicting no change", "least_change_taken_as_resolved": "17%"}}, "failed": {"Tauc gap, between like materials": "an error in a change of 29%, against a bar of 9% and 24% for predicting no change"}}, "atoms_in_the_cell": {"Ge": 10, "Sb": 24, "Se": 66}, "density_g_per_cm3": 4.775, "youngs_modulus_gpa": 16.63, "mean_coordination": 2.56, "mean_bond_length_angstrom": 2.539, "formation_energy_ev_per_atom": -0.161, "static_dielectric_constant": 18.524, "refractive_index": 2.976, "tauc_gap_ev": 1.227, "bulk_modulus_gpa": 15.218, "shear_modulus_gpa": 6.31, "electronic_dielectric_constant": 8.643, "hse06_gap_between_levels_at_gamma_ev": 1.048, "failures": [], "structure_from_the_learned_potential": {"cubic_cell_side_angstrom": 14.524, "positions_angstrom": {"Ge": [[9.452, 5.872, 10.264], [5.956, 10.499, 0.998], [0.125, 5.153, 1.414], [0.86, 9.219, 8.513], [6.683, 13.658, 11.369], [12.066, 14.269, 1.309], [5.423, 5.646, 11.185], [12.622, 13.84, 12.069], [1.709, 13.915, 6.427], [4.057, 3.088, 6.893]], "Sb": [[10.947, 7.267, 3.017], [10.099, 9.151, 8.308], [3.203, 8.8, 10.94], [2.55, 2.875, 13.385], [8.971, 4.252, 4.681], [12.328, 4.978, 8.309], [2.277, 10.42, 4.089], [7.601, 1.197, 5.998], [6.551, 10.591, 9.028], [6.238, 2.448, 9.677], [5.977, 0.347, 14.334], [14.139, 2.346, 6.284], [9.906, 14.079, 9.529], [2.207, 4.092, 3.96], [10.362, 13.231, 5.237], [11.523, 10.977, 2.109], [14.007, 3.35, 11.549], [13.849, 7.247, 13.484], [4.448, 13.436, 3.14], [6.154, 9.684, 4.578], [8.925, 3.619, 0.993], [13.408, 10.535, 11.641], [7.121, 7.115, 1.57], [13.07, 9.387, 5.603]], "Se": [[10.257, 7.39, 11.897], [12.493, 9.307, 14.086], [5.29, 6.079, 4.443], [12.065, 0.899, 13.751], [4.41, 1.684, 4.991], [6.847, 13.285, 9.02], [8.463, 7.425, 3.831], [6.663, 2.932, 13.788], [1.156, 3.027, 1.132], [2.136, 0.955, 4.587], [12.656, 1.62, 2.689], [7.755, 13.215, 5.66], [7.913, 9.322, 0.37], [4.381, 11.395, 5.456], [4.092, 3.775, 10.729], [13.548, 10.632, 8.805], [1.204, 7.183, 0.828], [11.784, 8.216, 10.283], [4.819, 7.838, 5.885], [5.166, 7.456, 9.729], [12.579, 5.369, 0.292], [6.75, 11.422, 12.354], [8.902, 1.719, 8.254], [9.506, 1.709, 4.341], [5.018, 4.467, 0.197], [13.782, 9.366, 3.138], [7.785, 10.109, 6.835], [4.753, 11.276, 13.606], [2.524, 12.132, 2.087], [11.691, 2.965, 6.791], [1.082, 7.534, 10.216], [10.898, 4.603, 2.996], [7.122, 3.954, 2.819], [2.947, 10.366, 8.905], [4.631, 0.091, 12.092], [8.364, 0.569, 12.088], [12.268, 0.76, 10.208], [1.115, 1.367, 11.774], [6.091, 4.065, 7.59], [13.568, 12.538, 1.839], [0.084, 3.974, 9.072], [11.042, 12.587, 7.662], [11.198, 11.952, 11.795], [8.934, 6.757, 8.173], [10.406, 10.735, 4.559], [0.785, 8.118, 6.431], [10.892, 4.009, 10.26], [13.458, 0.43, 4.56], [1.393, 4.98, 12.401], [3.506, 6.117, 2.913], [6.694, 12.349, 2.259], [3.955, 0.857, 1.269], [14.378, 5.161, 3.797], [3.526, 1.454, 8.677], [0.173, 12.793, 12.309], [0.785, 11.871, 5.718], [9.998, 13.272, 1.739], [8.694, 10.043, 10.305], [7.592, 4.566, 11.104], [8.976, 5.993, 0.025], [2.462, 4.763, 6.537], [3.784, 13.886, 7.644], [4.624, 9.028, 2.242], [5.097, 6.446, 13.405], [11.651, 7.155, 5.498], [14.482, 0.217, 7.774]]}}, "structure_relaxed_by_dft": {"cubic_cell_side_angstrom": 14.552, "positions_angstrom": {"Ge": [[9.575, 5.952, 10.378], [5.868, 10.544, 0.965], [0.086, 5.007, 1.417], [0.916, 9.219, 8.721], [6.69, 13.401, 11.29], [12.056, 14.473, 1.373], [5.56, 5.71, 11.124], [12.446, 13.948, 12.217], [1.691, 14.032, 6.56], [4.172, 3.071, 6.851]], "Sb": [[10.851, 7.284, 2.931], [10.206, 9.36, 8.257], [3.537, 8.833, 10.877], [2.529, 2.656, 13.476], [8.87, 4.298, 4.78], [12.378, 5.125, 8.352], [2.018, 10.438, 4.264], [7.57, 1.012, 6.156], [6.676, 10.479, 8.761], [6.239, 2.464, 9.68], [5.88, 0.374, 14.327], [14.203, 2.496, 6.376], [9.774, 13.875, 9.511], [2.313, 4.07, 3.953], [10.554, 13.123, 5.192], [11.012, 11.299, 1.63], [14.053, 3.112, 11.442], [14.062, 6.866, 13.247], [4.333, 13.396, 3.239], [5.96, 9.821, 4.457], [8.875, 3.673, 1.13], [13.129, 10.678, 11.853], [7.04, 7.115, 1.625], [13.059, 9.531, 5.539]], "Se": [[10.35, 7.406, 12.115], [13.82, 9.46, 13.966], [5.319, 6.277, 4.625], [12.163, 1.098, 13.851], [4.444, 1.627, 4.991], [6.849, 13.198, 8.908], [8.436, 7.485, 3.831], [6.628, 3.02, 13.923], [1.077, 2.854, 1.132], [2.048, 0.948, 4.654], [12.606, 1.726, 2.843], [7.952, 13.119, 5.585], [7.814, 9.337, 0.359], [4.484, 11.702, 5.47], [4.2, 3.828, 10.749], [13.706, 10.746, 9.215], [1.255, 6.939, 0.655], [11.889, 8.442, 10.602], [4.617, 8.104, 5.92], [5.315, 7.399, 9.521], [12.582, 5.301, 0.278], [6.409, 11.133, 12.14], [9.052, 1.55, 8.298], [9.336, 1.756, 4.428], [4.89, 4.553, 0.033], [14.185, 9.524, 3.229], [8.058, 9.9, 6.694], [4.595, 11.32, 13.634], [2.308, 12.137, 2.272], [11.73, 3.202, 6.727], [1.317, 7.55, 10.374], [10.841, 4.633, 3.083], [7.021, 4.072, 2.883], [3.01, 10.384, 8.87], [4.784, 0.104, 11.943], [8.565, 0.023, 12.039], [12.078, 0.606, 10.242], [1.179, 1.165, 11.74], [6.249, 4.03, 7.532], [13.303, 12.535, 1.841], [0.114, 4.001, 9.037], [11.231, 12.349, 7.526], [10.957, 12.042, 12.258], [9.234, 6.793, 8.241], [10.458, 10.713, 4.133], [0.514, 8.094, 6.699], [11.031, 4.101, 10.331], [13.547, 0.517, 4.641], [1.355, 4.754, 12.334], [3.651, 6.131, 2.979], [6.607, 12.382, 2.242], [3.746, 0.689, 1.035], [14.479, 5.148, 3.79], [3.564, 1.559, 8.718], [14.539, 12.845, 12.321], [0.697, 11.954, 6.006], [9.838, 13.635, 1.587], [8.741, 10.126, 10.263], [7.702, 4.604, 11.165], [8.938, 6.049, 0.126], [2.555, 4.744, 6.507], [3.781, 13.955, 7.754], [4.475, 9.155, 2.262], [5.178, 6.546, 13.332], [11.721, 7.275, 5.371], [14.523, 0.367, 7.906]]}}, "run_times": ["melt and quench on a learned NEP in LAMMPS, and an anneal on PET-MAD-S 1.6, 6 runs (100 atoms): 649 to 1,575 s each on 4 vCPUs (AMD EPYC, Intel Xeon).", "r²SCAN+rVV10 relaxation in VASP, 6 runs (100 atoms): 1,073 to 1,925 s each on 16 vCPUs (AMD EPYC).", "r²SCAN response to a field in VASP, 4 runs (100 atoms): 1,463 to 4,115 s each on 16 vCPUs (AMD EPYC, Intel Xeon).", "r²SCAN+rVV10 force constants in VASP, 4 runs (100 atoms): 569 to 915 s each on 16 vCPUs (AMD EPYC).", "r²SCAN+rVV10 elastic constants in VASP, 6 runs (100 atoms): 575 to 1,424 s each on 16 vCPUs (AMD EPYC, Intel Xeon).", "HSE06 levels in VASP, 4 runs (100 atoms): 166 to 274 s each on 16 vCPUs (AMD EPYC, Intel Xeon).", "r²SCAN optical spectrum in VASP, 4 runs (100 atoms): 391 to 442 s each on 16 vCPUs (Intel Xeon)."]}